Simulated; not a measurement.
{"series": "desorption of a radical, as the face changes (reaction: C₂H₅* → C₂H₅(g); crystal: InAs; cover of the other sites: none; other atom's group: nothing)", "what_changes": "the face", "about": "These values are gathered from the members' own records, and the series may have further members that aren't given here. A pair of members is compared in the methods that have both. The methods disagree on it if two put it in opposite orders, each by more than any stated margin, and it's otherwise too close to tell if one is within that margin. Signs are counted likewise. A percentage is null where the mean size is within the margin. Agreement between methods doesn't show that they're right.", "quantities": [{"quantity": "the desorption energy, in eV", "methods_and_checks": ["Plane-wave PAW DFT on slabs in the DFT code, with no zero-point terms. A learned potential proposed the structures, r²SCAN+rVV10 converged them, and any other method is a single point on those. Too few measurements were found to check this sort of step. Against the measured barrier to methyl's desorption from GaAs(001), whose face and coverage needn't be ours, r²SCAN+rVV10 was 0.37 eV too low (19% of its size). On the same structures the error was 0.26 eV (13%) in HSE06-D3(BJ), 0.36 eV (18%) in rev-vdW-DF2, 0.74 eV (38%) in RPBE. RPBE has no dispersion term, so can put a state that dispersion binds, as it does a large adsorbed molecule, far too high. The methods' agreement is therefore also counted without it."], "members": [{"member": "(001)-β2(2×4), at a surface As atom", "r²SCAN+rVV10": 1.45, "HSE06-D3(BJ)": 1.58, "rev-vdW-DF2": 1.54, "RPBE": 1.08}, {"member": "(110), at a surface In atom", "r²SCAN+rVV10": 0.84, "HSE06-D3(BJ)": 0.94, "rev-vdW-DF2": 0.93, "RPBE": 0.49}, {"member": "(111)B-2×2, at a surface As adatom", "r²SCAN+rVV10": 0.84, "HSE06-D3(BJ)": 0.94, "rev-vdW-DF2": 0.94, "RPBE": 0.54}], "agreement": {"margin": 0.03, "all methods but RPBE": {"on_each_member's_sign": {"agree": 3, "disagree": 0}, "on_each_pair's_order": {"agree": 2, "disagree": 0, "too_close_to_tell": 1}}, "all methods": {"on_each_member's_sign": {"agree": 3, "disagree": 0}, "on_each_pair's_order": {"agree": 2, "disagree": 0, "too_close_to_tell": 1}}, "HSE06-D3(BJ) against r²SCAN+rVV10": {"on_each_member's_sign": {"agree": 3, "disagree": 0}, "on_each_pair's_order": {"agree": 2, "disagree": 0, "too_close_to_tell": 1}, "mean_difference": 0.11, "mean_absolute_difference_as_percent_of_the_mean_size": 10.5, "mean_absolute_difference_in_changes_between_members_as_percent_of_their_mean_size": 4.9}, "rev-vdW-DF2 against r²SCAN+rVV10": {"on_each_member's_sign": {"agree": 3, "disagree": 0}, "on_each_pair's_order": {"agree": 2, "disagree": 0, "too_close_to_tell": 1}, "mean_difference": 0.0933, "mean_absolute_difference_as_percent_of_the_mean_size": 8.9, "mean_absolute_difference_in_changes_between_members_as_percent_of_their_mean_size": 1.6}, "RPBE against r²SCAN+rVV10": {"on_each_member's_sign": {"agree": 3, "disagree": 0}, "on_each_pair's_order": {"agree": 2, "disagree": 0, "too_close_to_tell": 1}, "mean_difference": -0.34, "mean_absolute_difference_as_percent_of_the_mean_size": 32.6, "mean_absolute_difference_in_changes_between_members_as_percent_of_their_mean_size": 11.5}}}]}